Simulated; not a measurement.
{"formula": "Li4FeNbTe2O12", "space_group": "P1", "property": "magnetic ordering temperature, exchange couplings and magnons", "method": {"name": "r²SCAN+U (U = 2.5 eV on Fe) fit to collinear orders' energies, with a classical Monte Carlo", "program": "The DFT code and UppASD 6.0.2", "known_error": "On oxides and fluorides with a U it was mostly too low, and came within a quarter of the measured ordering temperature for 7 of 9 in our first test but only 1 of 11 in a second, where it gave 0.1 to 2 times the measured one, and it was far too high for a ferromagnetic iodide."}, "notes": ["The couplings are from the energies of collinear orders, with the relaxed crystal held. 14 runs were made, in cells of up to 40 atoms. The k-meshes have 24 to 30 points.", "The magnons are from linear spin-wave theory without anisotropy.", "The Curie–Weiss temperature is much rougher than an ordering temperature, and can have the wrong sign where couplings compete.", "A coupling's neighbours are the number of such pairs that an atom of its first site has, on average.", "With the same couplings, quantum spins S would have mean-field and Curie–Weiss temperatures (S + 1)/S times as large as these classical ones.", "With a U the couplings and magnons may still be too strong. Classical spins order too low, which can hide that in the temperature.", "The values leave out spin–orbit coupling.", "The remaining notes are on the crystal's structure and ground state.", "In our tests on oxides, the gap in r²SCAN with a U missed measured ones by 0.5 eV on average, and was about as often too wide as too narrow.", "r²SCAN+U can choose the wrong magnetic order, or give one to a crystal that really has none."], "caution": "Some of these results are doubtful; see the notes after them.", "structure": {"cell": {"a": 5.09, "b": 5.394, "c": 7.419, "alpha": 85.56, "beta": 89.89, "gamma": 89.93}, "sites": [["Li", "1a", 0, 0, 0], ["Li", "1a", 0.0044, 0.0303, 0.5373], ["Li", "1a", 0.5013, 0.3637, 0.9437], ["Li", "1a", 0.5076, 0.4785, 0.5261], ["Fe", "1a", 0.0031, 0.4442, 0.7315], ["Nb", "1a", 0.5035, 0.9204, 0.2369], ["Te", "1a", 0.0039, 0.4284, 0.2288], ["Te", "1a", 0.4997, 0.9219, 0.7334], ["O", "1a", 0.1286, 0.4082, 0.9893], ["O", "1a", 0.1884, 0.1119, 0.2891], ["O", "1a", 0.2001, 0.7447, 0.6587], ["O", "1a", 0.3151, 0.2241, 0.6688], ["O", "1a", 0.3181, 0.603, 0.2936], ["O", "1a", 0.3774, 0.9294, 0.98], ["O", "1a", 0.6313, 0.9142, 0.4824], ["O", "1a", 0.6694, 0.6089, 0.7825], ["O", "1a", 0.704, 0.2296, 0.16], ["O", "1a", 0.8045, 0.1045, 0.7866], ["O", "1a", 0.8238, 0.7342, 0.1628], ["O", "1a", 0.8786, 0.4073, 0.4686]], "relaxed_in": "r²SCAN+U (U = 2.5 eV on Fe)", "starting_structure": "a calculated one from the Alexandria database"}, "values": {"neel_temperature_K": 27, "mean_field_temperature_K": 50, "curie_weiss_temperature_K": -43, "model_keeps_the_order": true, "magnon_bandwidth_meV": 5.5, "fastest_magnon_speed_km_per_s": 3.3, "slowest_magnon_speed_km_per_s": 0.78, "mean_spins_with_what_they_induce_μB": {"Fe": 5.0}, "chief_couplings": [{"pair": "Fe–Fe", "distance_Å": 5.09, "neighbours": 2, "spins": "opposed", "J_meV": -2.05}, {"pair": "Fe–Fe", "distance_Å": 5.39, "neighbours": 2, "spins": "opposed", "J_meV": -3.93}, {"pair": "Fe–Fe", "distance_Å": 7.42, "neighbours": 2, "spins": "parallel", "J_meV": 0.32}, {"pair": "Fe–Fe", "distance_Å": 7.42, "neighbours": 2, "spins": "parallel", "J_meV": 0.13}]}, "ground_state": {"method": "r²SCAN+U", "program": "dft", "energy_above_hull_meV_per_atom": 13, "magnetic_order": "antiferromagnetic"}, "notes_on_the_results": {"notes": ["They are fitted to E = −Σ J e·e over pairs of unit vectors, so a positive J favours parallel spins. There are 6 couplings, out to 9.0 Å, which take in those of longer bonds. Of the couplings, 2 are too small to tell from none, and taken as none. The fit has no separate term for one bond within that reach, at 7.42 Å, so its coupling is either missing or taken in by others. The fit misses the energies by 0.04 meV per spin, where those energies span 12 meV per spin.", "All of one atom's couplings add up to: Fe +12.8 meV. In such a sum each counts as positive where it favours this order. In the model, parallel spins lie 12 meV per spin above this order, with the structure held.", "In the model this order is stable against every small turn, so no spiral, canting or other order lies lower.", "The remaining notes are on the crystal's structure and ground state.", "The crystal's relaxation moved far from the starting structure."]}, "run_times": {"this_property": ["r²SCAN+U single point, 14 runs (40 atoms, spin-polarised): from 14 s (24 k-points) to 51 s (30 k-points) on 16 vCPUs, summing to 6.9 min.", "UppASD, classical Heisenberg Monte Carlo temperature scan with the model's ground state and spin waves (2 spins and 8 couplings per cell, supercells of some thousands of spins): 14 s on 16 vCPUs (Intel Xeon).", "Together these used 1.9 vCPU-hours."]}}